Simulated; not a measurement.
{"material": "amorphous SiO₂/largely crystalline HfO₂ with an oxide layer of 75% Sr and 25% Tc", "family": "dipole layers between amorphous silica and largely crystalline hafnia", "design": {"dopant": "Tc", "codopant": "Sr", "share": 75}, "added_cations_1e14_per_cm2": {"Sr": 5.44, "Tc": 1.81}, "method": "Learned potentials made this structure. NEP89 quenched the two films, and PET-MAD relaxed them, and then, with every mass set to 25 u, melted the middle of the stack at 5000 K, held it at 3200 K for 4.5 ps, cooled it to 1400 K in 9 ps and then to 100 K, and relaxed it. r²SCAN at 500 eV (PAW, Γ point, dipole correction) then relaxed it for up to 12 steps, towards 0.12 eV/Å. Atoms tagged 0 stayed where the potentials put them, and those tagged 2 moved as one body. The undoped stacks' and crystalline oxides' values were calculated beforehand in the DFT code, with the same PAW files. A threshold shift is the vacuum step of a blank, which is the same stack with a layer of HfO₂, less this stack's. In trials with Tc alone, no chain of bonds joined the silica to the hafnia in 8 of 11 cells. The shift of such a cell is that of two separate faces with the oxide between them, and not of a bonded gate stack.", "check_against_measurements": "This method missed its check: for six elements, differences between mean shifts were 0.32 V off, where 0.25 was allowed and predicting no change gives 0.44. That supports a large change's direction, and not its size. The other quantities are unchecked. Measured with Sr alone, in other stacks: the most negative of five caps of unknown dose (Kirsch et al., Applied Physics Letters, 2008), whose shifts were 0.25 to 0.6 V in size (Sivasubramani et al., VLSI Symposium 2007). No measured shift was compared for Tc.", "limits": "There is no silicon channel, gate metal or fixed charge, and the layer was put at the interface by hand. The potentials have no explicit long-range electrostatics. PET-MAD's energies favour large dipoles more than r²SCAN's do, so it probably exaggerates differences between layers. The slab's free faces can set its gap. The melt's height is fixed by an assumed volume for each oxide, which the added thickness mostly repeats.", "note": "This is one small glass. Its step scatters from glass to glass by 0.6 to 1.2 V, depending on the layer, so only the mean of many is a prediction. A state's shares are as the DFT code divides it among the atoms, and another division would give other shares.", "zero_of_the_shifts": "The blank only adds HfO₂ to HfO₂, which should shift nothing, yet its vacuum step lies 0.26 ± 0.05 V from that of the stack with no layer, for an unknown cause. So the zero of these shifts is unsure by about that much, and those from the blank were mostly more negative than the measured ones.", "threshold_shift_of_all_cells_V": {"mean": -0.883, "standard_error": 0.09, "cells": 110, "mean_from_the_stack_with_no_layer": -0.602}, "r2SCAN": {"vacuum_step_hafnia_less_silica_eV": -1.203, "slab_gap_eV": 1.442, "highest_filled_state_shares": {"Si": 0.05, "O": 0.94, "Hf": 0.0, "Sr": 0.01, "Tc": 0.0}, "lowest_empty_state_shares": {"Si": 0.0, "O": 0.48, "Hf": 0.01, "Sr": 0.01, "Tc": 0.5}, "threshold_shift_V": -0.337, "largest_force_left_eV_per_angstrom": 0.114, "dopants": {"Sr": {"effective_coordination_number": 5.53, "oxygen_bond_angstrom": 2.545, "share_of_its_oxygens_on_Si": 0.28, "share_of_its_oxygens_on_Hf": 0.48}, "Tc": {"effective_coordination_number": 4.03, "oxygen_bond_angstrom": 1.73, "share_of_its_oxygens_on_Si": 0.0, "share_of_its_oxygens_on_Hf": 0.25}}, "Si_O_Si_bridges": 45, "oxygens_on_one_Si": 6, "O_O_bonds": 0}, "structure_from_the_learned_potentials": {"cell_angstrom": [10.5, 10.5, 31.0], "elements": "Si O Si O O O O Si Si Si O Si Si O O O O O Si O O O Si Si O O Si O O Si Si O Si O O O O O Si O O Si O O O O O Si Si O O O O Si Si O O O O O O Si Si O O O O Si O Si O O O Hf Hf O Hf Hf O Hf Hf O O O O O O O O O Hf Hf Hf O O O O O O O Hf Hf Hf Hf O O O O Hf O O O Hf O O Hf O O O O O Hf O O O O O Hf O O O O Hf O Hf Hf Hf Hf O O O O O Hf O O Sr Sr Tc O O O Sr O O O O Tc O O Sr O Sr Sr O", "tags": "111110010000110110011101010101100001001110000101001011000001110010111011222111211211211111222111121211121212111112122212112122121112111112111221111111111111111111111", "positions_angstrom": [[6.486, 6.82, 10.132], [0.316, 1.591, 18.614], [0.703, 3.787, 10.872], [3.255, 1.059, 12.558], [7.117, 0.331, 10.12], [4.228, 0.771, 6.435], [3.615, 0.023, 8.789], [0.815, 6.567, 10.472], [8.544, 1.323, 6.551], [1.654, 8.799, 7.055], [7.317, 7.693, 6.532], [6.32, 3.353, 6.587], [7.276, 5.657, 12.971], [6.887, 3.116, 10.642], [10.498, 6.438, 8.976], [6.904, 5.921, 11.416], [3.414, 5.85, 17.296], [3.289, 8.769, 6.886], [4.272, 9.977, 7.404], [6.963, 8.296, 10.524], [0.422, 1.04, 12.621], [7.983, 8.399, 15.08], [1.027, 1.058, 6.266], [5.588, 3.029, 9.628], [3.034, 5.487, 8.452], [4.64, 1.887, 10.321], [7.544, 6.204, 7.175], [0.459, 7.908, 11.169], [8.376, 9.32, 8.415], [4.648, 1.065, 11.713], [7.014, 2.728, 12.205], [3.107, 3.1, 7.561], [0.102, 6.146, 7.396], [7.594, 2.522, 6.002], [7.888, 10.376, 6.135], [9.929, 2.792, 10.849], [9.104, 5.886, 6.868], [1.35, 9.315, 8.597], [1.841, 1.497, 11.924], [9.563, 0.231, 10.576], [0.201, 5.243, 11.262], [2.081, 4.222, 8.096], [1.308, 1.248, 7.872], [0.946, 4.78, 7.089], [2.177, 1.953, 5.488], [1.788, 3.119, 11.904], [8.712, 1.345, 8.195], [6.657, 9.71, 11.233], [7.343, 9.203, 7.135], [6.665, 4.953, 6.594], [8.758, 5.976, 13.415], [1.139, 9.95, 6.008], [5.075, 10.023, 11.506], [3.771, 5.741, 9.836], [8.544, 0.18, 9.319], [5.803, 9.532, 7.527], [6.145, 2.661, 8.065], [0.892, 7.412, 6.747], [7.179, 6.339, 8.753], [6.969, 4.025, 13.199], [1.382, 3.686, 9.426], [9.646, 1.444, 11.675], [2.012, 0.276, 8.983], [4.918, 3.121, 5.75], [2.467, 6.19, 10.697], [10.025, 1.533, 5.906], [1.785, 0.853, 10.445], [6.758, 7.354, 15.346], [4.726, 4.382, 9.932], [3.613, 2.255, 6.261], [4.879, 6.908, 9.938], [7.45, 9.754, 12.6], [2.06, 9.62, 23.663], [9.066, 7.949, 24.793], [0.327, 5.512, 23.185], [8.853, 3.244, 16.462], [9.084, 2.586, 22.548], [8.896, 2.505, 18.213], [9.076, 4.522, 23.691], [3.801, 5.19, 19.45], [5.563, 7.724, 20.944], [7.317, 6.704, 24.921], [2.206, 6.824, 19.339], [7.303, 1.131, 22.383], [5.564, 1.556, 24.368], [3.798, 6.21, 21.254], [5.33, 9.307, 19.52], [5.343, 4.127, 20.527], [3.689, 0.893, 18.515], [3.887, 1.011, 22.338], [3.807, 0.221, 24.2], [7.308, 0.22, 24.212], [5.564, 7.957, 24.787], [2.138, 1.634, 20.601], [3.742, 3.534, 22.264], [9.464, 0.079, 16.415], [2.065, 9.648, 19.863], [3.819, 9.143, 25.503], [0.31, 8.897, 21.457], [9.067, 1.552, 24.384], [0.315, 0.274, 20.4], [2.232, 2.379, 18.676], [3.841, 0.082, 20.469], [3.827, 5.515, 23.184], [1.726, 9.892, 16.779], [2.066, 1.556, 24.366], [7.369, 6.306, 21.267], [2.055, 7.05, 22.987], [7.061, 4.806, 19.895], [1.958, 4.175, 19.629], [9.036, 1.622, 20.619], [5.636, 6.404, 19.288], [2.029, 2.595, 22.588], [5.577, 4.529, 23.68], [4.07, 3.446, 18.313], [0.306, 0.218, 24.21], [5.557, 7.049, 22.981], [3.816, 6.702, 24.924], [9.181, 4.194, 19.372], [0.312, 9.138, 25.512], [7.437, 0.949, 18.493], [7.451, 0.301, 20.452], [7.306, 9.142, 25.512], [3.852, 8.775, 21.487], [2.076, 4.526, 23.682], [0.317, 6.698, 24.93], [7.422, 3.688, 21.857], [7.332, 5.513, 23.183], [0.306, 3.576, 22.14], [5.609, 1.395, 20.45], [6.881, 3.503, 18.333], [5.566, 9.622, 23.651], [5.52, 1.92, 18.22], [0.343, 6.276, 21.249], [0.309, 5.519, 19.249], [9.126, 7.851, 21.034], [5.533, 2.646, 22.35], [2.063, 7.952, 24.792], [5.764, 1.689, 16.338], [9.227, 6.918, 19.268], [0.308, 1.025, 22.349], [9.07, 7.046, 22.985], [9.06, 9.616, 23.666], [2.052, 7.841, 21.059], [10.259, 7.942, 16.775], [1.664, 5.493, 14.953], [6.752, 0.017, 14.779], [9.629, 5.476, 15.666], [0.221, 9.449, 16.083], [3.94, 4.227, 15.312], [5.607, 8.315, 16.011], [7.33, 6.256, 16.421], [9.347, 8.265, 12.742], [0.472, 9.238, 14.413], [6.263, 6.448, 14.018], [7.278, 8.868, 21.24], [8.338, 1.84, 12.562], [2.557, 4.737, 16.187], [5.764, 1.784, 12.699], [1.92, 3.158, 16.652], [3.744, 8.5, 17.616], [9.141, 9.67, 19.752], [7.904, 8.415, 17.806], [6.458, 3.996, 15.82], [0.793, 5.326, 17.389]]}, "structure_after_r2SCAN": {"cell_angstrom": [10.5, 10.5, 31.0], "elements": "Si O Si O O O O Si Si Si O Si Si O O O O O Si O O O Si Si O O Si O O Si Si O Si O O O O O Si O O Si O O O O O Si Si O O O O Si Si O O O O O O Si Si O O O O Si O Si O O O Hf Hf O Hf Hf O Hf Hf O O O O O O O O O Hf Hf Hf O O O O O O O Hf Hf Hf Hf O O O O Hf O O O Hf O O Hf O O O O O Hf O O O O O Hf O O O O Hf O Hf Hf Hf Hf O O O O O Hf O O Sr Sr Tc O O O Sr O O O O Tc O O Sr O Sr Sr O", "tags": "111110010000110110011101010101100001001110000101001011000001110010111011222111211211211111222111121211121212111112122212112122121112111112111221111111111111111111111", "positions_angstrom": [[6.5, 6.788, 10.144], [0.659, 1.22, 18.566], [0.705, 3.77, 10.855], [3.265, 1.055, 12.562], [7.127, 0.321, 10.136], [4.228, 0.771, 6.435], [3.615, 0.023, 8.789], [0.806, 6.554, 10.473], [8.544, 1.323, 6.551], [1.654, 8.799, 7.055], [7.317, 7.693, 6.532], [6.32, 3.353, 6.587], [7.406, 5.58, 12.936], [6.889, 3.084, 10.628], [10.498, 6.438, 8.976], [7.005, 5.889, 11.393], [3.731, 5.455, 17.227], [3.289, 8.769, 6.886], [4.272, 9.977, 7.404], [6.923, 8.287, 10.48], [0.441, 1.032, 12.615], [8.076, 8.299, 15.091], [1.027, 1.058, 6.266], [5.586, 3.004, 9.627], [3.034, 5.487, 8.452], [4.646, 1.852, 10.316], [7.544, 6.204, 7.175], [0.461, 7.889, 11.185], [8.376, 9.32, 8.415], [4.657, 1.054, 11.717], [7.048, 2.669, 12.182], [3.107, 3.1, 7.561], [0.102, 6.146, 7.396], [7.594, 2.522, 6.002], [7.888, 10.376, 6.135], [9.94, 2.768, 10.839], [9.104, 5.886, 6.868], [1.35, 9.315, 8.597], [1.855, 1.493, 11.921], [9.594, 0.21, 10.545], [0.19, 5.22, 11.236], [2.081, 4.222, 8.096], [1.308, 1.248, 7.872], [0.946, 4.78, 7.089], [2.177, 1.953, 5.488], [1.794, 3.114, 11.889], [8.712, 1.345, 8.195], [6.672, 9.679, 11.228], [7.343, 9.203, 7.135], [6.665, 4.953, 6.594], [8.892, 5.891, 13.381], [1.139, 9.95, 6.008], [5.097, 10.009, 11.557], [3.762, 5.705, 9.851], [8.544, 0.18, 9.319], [5.803, 9.532, 7.527], [6.145, 2.661, 8.065], [0.892, 7.412, 6.747], [7.179, 6.339, 8.753], [7.086, 3.959, 13.173], [1.388, 3.669, 9.415], [9.673, 1.409, 11.651], [2.012, 0.276, 8.983], [4.918, 3.121, 5.75], [2.455, 6.158, 10.701], [10.025, 1.533, 5.906], [1.798, 0.852, 10.444], [6.959, 7.126, 15.342], [4.702, 4.339, 9.936], [3.613, 2.255, 6.261], [4.887, 6.847, 9.993], [7.477, 9.673, 12.586], [2.405, 9.234, 23.588], [9.411, 7.563, 24.718], [0.672, 5.126, 23.11], [9.183, 2.906, 16.413], [9.431, 2.205, 22.48], [9.232, 2.141, 18.146], [9.421, 4.137, 23.615], [4.12, 4.797, 19.38], [5.908, 7.334, 20.864], [7.662, 6.318, 24.846], [2.558, 6.447, 19.267], [7.653, 0.745, 22.314], [5.909, 1.17, 24.292], [4.128, 5.819, 21.184], [5.654, 8.917, 19.483], [5.67, 3.725, 20.475], [4.027, 0.511, 18.464], [4.229, 0.627, 22.27], [4.152, -0.165, 24.125], [7.653, -0.166, 24.137], [5.909, 7.571, 24.712], [2.484, 1.249, 20.541], [4.084, 3.146, 22.211], [9.989, -0.284, 16.538], [2.4, 9.26, 19.791], [4.164, 8.757, 25.428], [0.653, 8.525, 21.403], [9.412, 1.167, 24.308], [0.661, -0.092, 20.337], [2.57, 2.002, 18.609], [4.177, -0.308, 20.415], [4.172, 5.129, 23.108], [2.231, 9.491, 16.558], [2.411, 1.171, 24.29], [7.736, 5.927, 21.176], [2.4, 6.664, 22.911], [7.375, 4.408, 19.841], [2.279, 3.796, 19.545], [9.369, 1.265, 20.542], [5.952, 5.988, 19.225], [2.371, 2.213, 22.522], [5.922, 4.143, 23.605], [4.417, 3.061, 18.256], [0.651, -0.167, 24.135], [5.902, 6.663, 22.906], [4.161, 6.316, 24.849], [9.516, 3.847, 19.288], [0.657, 8.753, 25.437], [7.775, 0.547, 18.415], [7.792, -0.076, 20.393], [7.651, 8.756, 25.437], [4.185, 8.387, 21.434], [2.421, 4.141, 23.607], [0.662, 6.312, 24.855], [7.765, 3.305, 21.783], [7.677, 5.127, 23.108], [0.65, 3.198, 22.073], [5.95, 1.006, 20.386], [7.217, 3.101, 18.286], [5.91, 9.236, 23.576], [5.848, 1.523, 18.169], [0.68, 5.894, 21.165], [0.635, 5.162, 19.143], [9.474, 7.476, 20.948], [5.869, 2.258, 22.287], [2.408, 7.566, 24.717], [6.036, 1.354, 16.273], [9.653, 6.632, 19.138], [0.643, 0.651, 22.279], [9.414, 6.66, 22.91], [9.405, 9.23, 23.591], [2.385, 7.457, 20.994], [10.691, 7.565, 16.403], [2.008, 5.072, 14.866], [6.365, -0.404, 14.666], [9.977, 5.101, 15.503], [0.676, 9.148, 15.918], [4.268, 3.807, 15.269], [5.744, 7.976, 16.027], [7.649, 5.993, 16.295], [9.398, 8.244, 12.811], [0.763, 9.223, 14.221], [6.399, 6.373, 13.963], [7.62, 8.488, 21.169], [8.356, 1.765, 12.518], [2.878, 4.329, 16.127], [5.774, 1.772, 12.69], [2.237, 2.74, 16.598], [4.008, 8.035, 17.661], [9.491, 9.315, 19.707], [8.417, 8.242, 17.638], [6.769, 3.669, 15.817], [1.113, 4.938, 17.285]]}, "run_times": ["melt and quench of 2 cells with the learned potential PET-MAD, 64 runs (165 atoms): 2,570 to 5,866 s each on 4 vCPUs (AMD EPYC, Intel Xeon).", "r²SCAN relaxation, 127 runs (165 atoms): 171 to 1,228 s each on 16 vCPUs (AMD EPYC, Intel Xeon).", "HSE06 single point, 4 runs (165 atoms): 699 to 2,235 s each on 16 vCPUs (AMD EPYC, Intel Xeon)."]}